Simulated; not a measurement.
{"formula": "SrAg2F6", "space_group": "P2_1/m", "property": "band gap", "method": {"name": "HSE06, without phonons or spin–orbit coupling", "program": "dft", "known_error": "We have no test on such magnets, and in our tests on 44 magnetic insulators of 3d metals HSE06 missed the measured gap by 0.7 eV on average."}, "notes": ["HSE06's band edges were sought on its k-mesh, at points where the ground state's bands lie at or near their edges, and where its own levels pointed to a narrower gap. So a place that symmetry doesn't fix is usually taken from those bands, and is only rough.", "Coordinates of k are in the reciprocal axes of the conventional cell.", "The remaining notes are on the crystal's structure and ground state.", "r²SCAN can choose the wrong magnetic order, or give one to a crystal that really has none."], "caution": "The crystal's structure or ground state is in some doubt; see the notes after the results.", "values": {"band_gap_eV": 2.88, "gap_type": "indirect", "valence_top_at": "zone-boundary point k = (0, 0, 0.5)", "conduction_bottom_at": "zone-boundary point k = (0.5, 0, −0.5)", "least_direct_gap_eV": 2.97, "least_direct_gap_at": "near k = (0.39, 0, −0.15)", "sizes_of_the_largest_moments_within_atomic_spheres_μB": {"Ag": 0.6, "F": 0.13}}, "structure": {"cell": {"a": 4.004, "b": 11.922, "c": 5.651, "beta": 98.4}, "sites": [["Ag", "4f", 0.2285, 0.0891, 0.2034], ["Sr", "2e", 0.7296, 0.25, 0.6839], ["F", "2e", 0.1778, 0.25, 0.3936], ["F", "2e", 0.2754, 0.25, 0.9208], ["F", "4f", 0.2196, 0.5781, 0.0529], ["F", "4f", 0.313, 0.5839, 0.5793]], "relaxed_in": "r²SCAN", "starting_structure": "a calculated one from the Alexandria database"}, "ground_state": {"method": "r²SCAN", "program": "dft", "energy_above_hull_meV_per_atom": 66, "band_gap_eV": 1.1, "magnetic_order": "antiferromagnetic"}, "notes_on_the_results": {"notes": ["The remaining notes are on the crystal's structure and ground state.", "The crystal's relaxation began in space group P-31m with 9 atoms in the primitive cell, and didn't keep that symmetry.", "Against the structure on which the magnetic orders were first compared, the lowest one's relaxation strains the crystal by up to 36.2% and shifts atoms by up to 1.29 Å."]}, "run_times": {"this_property": ["HSE06 single point with band energies (18 atoms, 24 k-points, bands at 6 k-points, spin-polarised): 60 s on 16 vCPUs (AMD EPYC)."]}}